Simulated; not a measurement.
{"formula": "Rb3PS4", "space_group": "Pnma", "property": "relaxed structure and formation energy", "method": {"name": "r²SCAN+rVV10", "program": "dft", "known_error": "On compounds with a large volume per atom in our tests, it missed measured formation enthalpies by 0.06 eV per atom and volumes by 1.7% on average. Its competing phases and elements may have used one too. Put on one zero, their energies agreed within 0.13 meV per atom in nine of ten, but about one magnetic run in fifty ended in another state."}, "notes": ["A learned potential took the relaxation's first steps, and DFT finished it. No distortion of lower symmetry was looked for, except any that an order of spins or orbitals brings, so the crystal may be unstable against one.", "The hull is built from a list of measured and predicted phases of these elements, in the same method. Most of those were relaxed by a learned potential and then loosely by DFT, which in a few left the potential's cell as it was.", "A label such as Rb1 counts that element's sites, in the structure's order.", "The formation energy is relative to bcc Rb, black P (measured enthalpies usually start from red P or else from white P, which lies higher) and orthorhombic S₈.", "The gap in r²SCAN+rVV10 is typically 20 to 30% too narrow, by our tests."], "structure": {"cell": {"a": 9.243, "b": 10.911, "c": 9.225}, "sites": [["Rb", "4c", 0.1547, 0.25, 0.0912], ["Rb", "8d", 0.0401, 0.5401, 0.2949], ["P", "4c", 0.223, 0.25, 0.5207], ["S", "4c", 0.0184, 0.25, 0.4318], ["S", "4c", 0.2096, 0.25, 0.7422], ["S", "8d", 0.1709, 0.5948, 0.9551]], "relaxed_in": "r²SCAN+rVV10", "before_relaxation": {"source": "a measured one from the Crystallography Open Database", "space_group": "Pnma", "cell": {"a": 9.277, "b": 10.935, "c": 9.251}, "sites": [["Rb", "4c", 0.1555, 0.25, 0.0895], ["Rb", "8d", 0.0408, 0.5411, 0.2942], ["P", "4c", 0.2233, 0.25, 0.5194], ["S", "4c", 0.0203, 0.25, 0.4303], ["S", "4c", 0.2093, 0.25, 0.7398], ["S", "8d", 0.1708, 0.5954, 0.9545]]}}, "values": {"formation_energy_eV_per_atom": -1.205, "energy_above_hull_meV_per_atom": 0, "cohesive_energy_eV_per_atom": 3.5, "band_gap_eV": 3.37, "gap_is_direct": true, "least_direct_gap_eV": 3.37, "density_g_per_cm3": 2.97, "volume_Å3_per_atom": 29.07, "magnetic_order": "none", "dimensions_of_bonding": 3, "is_polar": false, "nearest_neighbours_Å": {"P–S": 2.05, "Rb–S": 3.26}, "neighbours": {"Rb1": "9 S (5 at 3.26 to 3.48 and 4 at 3.97 to 4.09 Å) and 2 Rb at 3.83 Å", "Rb2": "7 S at 3.27 to 3.45 Å", "P": "4 S (3 at 2.05 and 1 at 2.06 Å)", "S1": "1 P at 2.06 Å and 6 Rb at 3.37 to 3.45 Å", "S2": "1 P at 2.05 Å and 5 Rb (1 at 3.26, 2 at 3.27 and 2 at 3.29 Å)", "S3": "1 P at 2.05 Å and 7 Rb (4 at 3.36 to 3.48 and 3 at 3.97 to 4.16 Å)"}, "shortest_distances_of_other_pairs_Å": {"Rb–P": 3.75}, "lowest_mixture_of_other_formulas": [{"formula": "Rb4P2S6", "space_group": "P2_1/c", "share_of_atoms": 0.75, "formation_energy_eV_per_atom": -1.127, "structure_is_from": "the Materials Project"}, {"formula": "Rb2S2", "space_group": "P-62m", "share_of_atoms": 0.25, "formation_energy_eV_per_atom": -1.103, "structure_is_from": "the Materials Project"}], "energy_above_that_mixture_meV_per_atom": -83}, "measured": ["Measured at 153 K: a = 9.277 Å, b = 10.935 Å and c = 9.251 Å (Zeitschrift für Kristallographie - New Crystal Structures 220, 122, 2005; COD 8102893). The relaxed volume is 0.9% smaller. In the measured cell, the relaxed fractional coordinates put every atom within 0.03 Å of its measured place."], "notes_on_the_results": {"notes": ["Learned potentials relaxed some other structures of this formula and put them higher, and DFT didn't calculate them, so one may still be lower. The nearest is in space group P-42_1c, and is estimated to lie about 50 meV per atom higher.", "The relaxed crystal is itself among the listed phases, one from the Materials Project, and the Materials Project or the COD lists a sample in its space group.", "No moments survive from a start with parallel spins.", "The band gap is direct, at Γ."]}, "run_times": {"relaxation_and_ground_state": ["The learned potential PET-MAD, first guess at the structure, which DFT may not use (32 atoms): 12 s on 4 vCPUs (AMD EPYC).", "r²SCAN+rVV10 single point, 2 runs (32 atoms): 15 s (54 k-points) and 19 s (18 k-points, spin-polarised) on 16 vCPUs (AMD EPYC).", "r²SCAN+rVV10 relaxation (32 atoms, 18 k-points, 6 steps): 21 s on 16 vCPUs (AMD EPYC).", "r²SCAN+rVV10 single point with band energies, 2 runs (32 atoms, 3×3×3 k-mesh): 11 s (bands at 4 k-points) and 22 s (bands at 47 k-points) on 16 vCPUs (AMD EPYC).", "Together these used 24 vCPU-minutes."]}}